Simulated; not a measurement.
{"formula": "ScSI", "space_group": "Pmmn", "property": "the gap in a hybrid whose exact exchange follows the crystal's screening at every distance", "method": {"name": "a range-separated dielectric-dependent hybrid, starting from the crystal as relaxed in r²SCAN+rVV10", "program": "dft", "run_in": "DD-RSH-CAM with spin–orbit coupling", "in_general": "DD-RSH-CAM (Chen et al., 2018, Phys. Rev. Materials 2, 073803) has full exact exchange at short range, and at long range a share 1/ε∞, by r²SCAN. Elements beyond Ni bring spin–orbit coupling, except beside some lanthanides. Zero-point motion is omitted. On 37 semiconductors without O or Cu, at measured cells, its mean error was 0.16 eV, and plain HSE06's 0.22. Many oxides' gaps are 0.5 to 1 eV too wide. The DFT code gives the permittivity, the screening and the levels. Our own scripts fit the range, and find the band edges, taking levels between the k-mesh's points from a like hybrid of shorter range."}, "structure": {"origin_choice": 2, "cell": {"a": 3.901, "b": 5.07, "c": 8.939}, "sites": [["Sc", "2a", 0.25, 0.25, 0.1122], ["S", "2b", 0.25, 0.75, 0.0767], ["I", "2b", 0.25, 0.75, 0.6512]], "relaxed_in": "r²SCAN+rVV10", "starting_structure": "a calculated one, made by putting other elements into a structure from the Materials Project or the Crystallography Open Database and relaxing it with the learned potential PET-OMat"}, "values": {"band_gap_by_DD-RSH-CAM_in_eV": 3.17, "excess_of_the_least_direct_gap_over_the_band_gap_by_DD-RSH-CAM_in_eV": 0.08, "electronic_permittivity_by_r²SCAN": 5.66, "inverse_range_of_the_screening_in_Å⁻¹": 1.2}, "notes_on_the_results": {"notes": ["The DFT code calculated the crystal as relaxed in r²SCAN+rVV10, with no atom moved, and made its orbitals self-consistent in the dielectric-dependent hybrid DD-RSH-CAM. Here its share of exact exchange falls from 100% at short range to 17.7% at long range, and the rest is PBE's. The share is half way down when two electrons are 0.40 Å apart.", "The share at long range is the inverse of the electronic permittivity, which by perturbation theory in r²SCAN is 5.66, the mean of the principal values 4.79, 5.75 and 6.45.", "The inverse range, μ = 1.20 Å⁻¹, is fitted to the screening, as calculated at 720 wavevectors in the random-phase approximation on r²SCAN's bands.", "Band gap in DD-RSH-CAM, with spin–orbit coupling: 3.17 eV, indirect, from Γ to a point near k = (0.25, 0, 0.5). The least direct gap is 3.25 eV, at Γ. Without the coupling the band gap is 3.35 eV. Here k is in the reciprocal axes of the conventional cell."]}, "run_times": {"this_calculation": ["r²SCAN DFPT permittivity and Born charges with their ground state (6 atoms, 80 k-points, further k-points of its own for the field's response): 65 s on 4 vCPUs (Intel Xeon).", "RPA@r²SCAN dielectric matrix at one q-point with its ground state (6 atoms, 4 k-points, 738 empty bands, 150 eV screening cutoff): 10 s on 16 vCPUs (AMD EPYC).", "DD-RSH-CAM single point (6 atoms, 64 k-points): 50 s on 16 vCPUs (Intel Xeon).", "DD-RSH-CAM's screened stand-in single point with band energies (6 atoms, 64 k-points, bands at 5 k-points): 1.7 min on 16 vCPUs (AMD EPYC).", "r²SCAN+SOC single point with band energies (6 atoms, 36 k-points, with a search for the band edges over many further k-points): 10 s on 16 vCPUs (AMD EPYC).", "DD-RSH-CAM+SOC single point (6 atoms, 64 k-points): 2.7 min on 16 vCPUs (AMD EPYC).", "DD-RSH-CAM's screened stand-in+SOC single point with band energies (6 atoms, 64 k-points, bands at 1 k-point): 3.0 min on 16 vCPUs (AMD EPYC).", "Together these used 2.4 vCPU-hours."]}}